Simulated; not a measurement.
{"formula": "YInS2", "space_group": "R3m", "property": "Seebeck coefficient against doping and temperature", "of": {"carriers": "electrons"}, "method": {"name": "Boltzmann equation at a constant relaxation time, on r²SCAN's bands with spin–orbit coupling and without rVV10", "program": "The DFT code and BoltzTraP2 26.3.1", "known_error": "In our only tests with gaps over 1 eV in r²SCAN, on three oxides and TiCoSb, whose gaps reach 2.2 eV, it fell short of all 14 measured coefficients, typically by a third."}, "notes": ["Each mass is that of one parabolic band with as many electrons and the same conductivity or Seebeck coefficient.", "The values without an axis are for grains of all orientations side by side.", "While one sign of carrier conducts, the coefficient depends on how the relaxation time changes with energy, and not on its length. The second set of values has scattering in proportion to the density of states, which in doped crystals missed measurements by more, nearly always falling short, and sometimes had the wrong sign.", "Doping only moves the Fermi level in the static crystal's bands, which is crude at 10²¹ per cm³. Phonon drag and polarons are left out, and whether the crystal can be so doped or so heated isn't calculated."], "caution": "Some of these results are doubtful; see the notes after them.", "structure": {"cell": {"a": 3.946, "c": 22.658}, "sites": [["Y", "3a", 0, 0, 0], ["In", "3a", 0, 0, 0.1708], ["S", "3a", 0, 0, 0.3986], ["S", "3a", 0, 0, 0.5976]], "relaxed_in": "r²SCAN+rVV10", "starting_structure": "a calculated one from the Alexandria database"}, "values": {"net_doping_per_cm3": [1e+18, 1e+19, 1e+20, 1e+21], "seebeck_coefficient_microvolt_per_K": {"300 K": [-552, -355, -178, -88], "600 K": [-687, -490, -299, -143], "900 K": [-711, -556, -360, -179]}, "seebeck_coefficient_with_scattering_by_density_of_states_microvolt_per_K": {"300 K": [-486, -290, -106, 5], "600 K": [-589, -392, -199, -58], "900 K": [-297, -462, -273, -115]}, "seebeck_coefficient_by_axis_microvolt_per_K": {"a": {"300 K": [-560, -364, -187, -97], "600 K": [-701, -504, -313, -153], "900 K": [-743, -568, -372, -188]}, "c": {"300 K": [-532, -336, -153, -47], "600 K": [-640, -442, -250, -92], "900 K": [-576, -502, -307, -127]}}, "conductivity_over_relaxation_time_1e18_per_ohm_m_s": {"300 K": [0.047, 0.46, 4.3, 28], "600 K": [0.033, 0.33, 3.1, 24], "900 K": [0.026, 0.26, 2.5, 22]}, "conductivity_over_relaxation_time_by_axis_1e18_per_ohm_m_s": {"a": {"300 K": [0.049, 0.48, 4.6, 34], "600 K": [0.038, 0.38, 3.7, 31], "900 K": [0.032, 0.31, 3.1, 28]}, "c": {"300 K": [0.042, 0.42, 3.7, 15], "600 K": [0.023, 0.23, 2.1, 12], "900 K": [0.015, 0.14, 1.3, 9.4]}}, "undoped_seebeck_coefficient_microvolt_per_K": {"600 K": 337, "900 K": 267}, "undoped_seebeck_coefficient_with_scattering_by_density_of_states_microvolt_per_K": {"600 K": 898, "900 K": 617}, "undoped_seebeck_coefficient_by_axis_microvolt_per_K": {"a": {"600 K": -9, "900 K": 19}, "c": {"600 K": 706, "900 K": 544}}, "undoped_conductivity_over_relaxation_time_1e18_per_ohm_m_s": {"600 K": 0.00013, "900 K": 0.0094}, "undoped_conductivity_over_relaxation_time_by_axis_1e18_per_ohm_m_s": {"a": {"600 K": 0.0001, "900 K": 0.0074}, "c": {"600 K": 0.00019, "900 K": 0.013}}, "undoped_carriers_of_each_sign_per_cm3": {"600 K": 1200000000000000.0, "900 K": 9.9e+16}, "fermi_level_above_the_conduction_band_bottom_eV": {"300 K": [-0.1, -0.04, 0.03, 0.15], "600 K": [-0.28, -0.16, -0.03, 0.12], "900 K": [-0.48, -0.3, -0.12, 0.08]}, "conductivity_mass_in_electron_masses": {"300 K": [0.61, 0.61, 0.65, 1.0], "600 K": [0.86, 0.87, 0.9, 1.2], "900 K": [1.1, 1.1, 1.1, 1.3]}, "seebeck_mass_in_electron_masses": {"300 K": [1.6, 1.6, 1.7, 3.1], "600 K": [2.2, 2.3, 2.3, 2.9], "900 K": [2.5, 2.5, 2.5, 2.7]}, "highest_power_factor_over_relaxation_time_1e10_W_per_m_K2_s": {"300 K": 21, "600 K": 50, "900 K": 70}, "doping_at_that_power_factor_per_cm3": {"300 K": 1e+21, "600 K": 1e+21, "900 K": 1e+21}, "seebeck_coefficient_at_that_power_factor_microvolt_per_K": {"300 K": -88, "600 K": -143, "900 K": -179}, "with_a_coefficient_of_at_least_100_microvolt_per_K": {"highest_power_factor_over_relaxation_time_1e10_W_per_m_K2_s": {"300 K": 20}, "doping_at_that_power_factor_per_cm3": {"300 K": 6e+20}, "seebeck_coefficient_at_that_power_factor_microvolt_per_K": {"300 K": -101}}, "gap_of_these_bands_eV": 1.12}, "ground_state": {"method": "r²SCAN+rVV10", "program": "dft", "energy_above_hull_meV_per_atom": 84, "magnetic_order": "none"}, "notes_on_the_results": {"notes": ["The undoped crystal's own electrons and holes change the coefficient by 10 μV/K or more up to 10¹⁸ per cm³ at 900 K, and the second set's often at heavier doping and lower temperature too. Those values hang on the gap, and on giving electrons and holes the same relaxation time. r²SCAN usually makes a gap too narrow. HSE06 gives these bands a gap of 1.46 eV.", "The bands have a gap of 1.12 eV, against a gap of 1.13 eV without spin–orbit coupling.", "Within 0.3 eV of their bottom, the conduction bands have minima at the zone-boundary point k = (0, 0.5, 1) (3 valleys) and at a point near k = (0.42, 0.17, 0.5) (6 valleys, in one spin–orbit branch, 0.12 eV higher). Here k is in the reciprocal axes of the conventional cell. Valleys with a barrier of under 15 meV between them count as one. Where the coupling parts the spins, a valley that is named for a point may lie beside it. Where two bands cross, the interpolation can make the crossing look like a valley.", "The sums count the calculated bands' states within 1.2 eV of the band edges, with BoltzTraP2's limit on the Fermi function's argument (fd._FD_XMAX) set to 60. For the second set, our script finds the mean squared velocity at each energy in bins of 0.005 meV, on up to eight randomly shifted k-meshes.", "BoltzTraP2 interpolated the bands from 280 k-points that symmetry leaves distinct, and misses further points near the edges by about 1 meV. As a check, the sums were repeated with those further points in the interpolation, with other random shifts. That changes the given tables of Seebeck coefficients and conductivities by 1% or less, with a coefficient's size taken as at least 86 μV/K and at most 500.", "The undoped values hang on the gap, and the coefficient above all on the assumption that electrons and holes have the same relaxation time. At 600 and 900 K they hold only for a perfect crystal, since a real one's defects can outnumber so few carriers. At 300 K so few carriers cross the gap that they aren't given.", "The highest power factor is sought among the dopings of 10¹⁷ to 10²¹ per cm³ that give the coefficient the carriers' own sign, and leave the Fermi level within 0.5 eV of the gap. At 300, 600 and 900 K it is still rising at one of those limits. At 300 K its coefficient is under 100 μV/K in size, so the carriers' own conduction of heat would leave a poor thermoelectric.", "The remaining notes are on the crystal's structure and ground state.", "Another structure of this formula, one built by analogy with a form of TlYS₂, in space group R-3m, lies 19 meV per atom below the crystal.", "At its size, the gap in r²SCAN+rVV10 is typically 20 to 40% too narrow, by our tests, and can be under half the real one."]}, "run_times": {"this_property": ["r²SCAN single point, 2 runs (4 atoms): 5 s (100 k-points) and 8 s (400 k-points) on 4 vCPUs (AMD EPYC).", "r²SCAN single point with band energies, 2 runs (4 atoms, 100 k-points): 6 s (bands at 21 k-points) and 8 s (bands at 80 k-points) on 4 vCPUs (AMD EPYC).", "r²SCAN+SOC single point with band energies, 2 runs (4 atoms, 100 k-points): 13 s (bands at 3 k-points) and 18 s (bands at 50 k-points) on 4 vCPUs (Intel Xeon).", "r²SCAN+SOC single point with band energies, 2 runs (4 atoms, 100 k-points): 9 s (bands at 104 k-points) and 14 s (bands at 163 k-points) on 16 vCPUs (Intel Xeon).", "BoltzTraP2, band interpolation and Boltzmann transport, 2 runs (4 atoms, 6 bands): 31 s (280 irreducible k-points) and 31 s (320 irreducible k-points) on 4 vCPUs (AMD EPYC).", "BoltzTraP2, band interpolation and search for valleys (4 atoms, 6 bands, 280 irreducible k-points): 11 s on 4 vCPUs (AMD EPYC).", "Together these used 15 vCPU-minutes."]}}